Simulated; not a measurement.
{"formula": "Tl2AuTaS4", "space_group": "Fddd", "property": "electric field gradients and quadrupole couplings", "method": {"name": "r²SCAN+rVV10", "program": "dft", "known_error": "These runs use's own PAW data, which differ from the ground state's."}, "notes": ["The gradients are for atoms at rest. Vzz is the tensor's principal value of largest size. A coupling is the size of eQVzz/h, for the isotope's tabulated quadrupole moment Q (Stone, IAEA, INDC(NDS)-0833, 2021).", "Spin–orbit coupling is left out, which can move the gradients at and beside Tl, Au and Ta. In our tests it moved some heavy elements' by next to nothing, and Bi's in Bi₂Se₃ by over half.", "We haven't compared a gradient at Tl with measurement, so the known error doesn't cover it.", "The remaining notes are on the crystal's structure and ground state.", "The gap in r²SCAN+rVV10 is typically 20 to 30% too narrow, by our tests.", "With spin–orbit coupling a gap in r²SCAN+rVV10 is usually too narrow, so it needn't be nearer the real one than the gap without."], "caution": "Some of these results are doubtful; see the notes after them.", "structure": {"origin_choice": 2, "cell": {"a": 5.806, "b": 13.053, "c": 22.232}, "sites": [["Tl", "16g", 0.125, 0.125, 0.4456], ["Au", "8a", 0.125, 0.125, 0.125], ["Ta", "8b", 0.125, 0.125, 0.625], ["S", "32h", 0.0911, 0.2712, 0.9359]], "relaxed_in": "r²SCAN+rVV10", "starting_structure": "a calculated one from the Alexandria database"}, "values": {"sites": {"Tl": {"Vzz_1e21_V_per_m2": -3.6, "asymmetry": 0.96}, "Au": {"Vzz_1e21_V_per_m2": -14.1, "asymmetry": 0.29, "Vzz_axis": "along a", "isotope": "197Au", "quadrupole_coupling_size_MHz": 186, "highest_NQR_line_MHz": 94.3}, "Ta": {"Vzz_1e21_V_per_m2": -1.42, "asymmetry": 0.52, "isotope": "181Ta", "quadrupole_coupling_size_MHz": 109, "highest_NQR_line_MHz": 22.6}, "S": {"Vzz_1e21_V_per_m2": 8.64, "asymmetry": 0.1, "isotope": "33S", "quadrupole_coupling_size_MHz": 14.5, "highest_NQR_line_MHz": 7.26}}}, "ground_state": {"method": "r²SCAN+rVV10", "program": "dft", "energy_above_hull_meV_per_atom": 64, "magnetic_order": "none"}, "notes_on_the_results": {"notes": ["By Löwdin's projections in the DFT code, Au's d orbitals hold 9.66 electrons, and dxy + dx²−y² − (dxz + dyz)/2 − dz² is +0.07, with z along the axis of Vzz. These counts move charge from anions to cations, so they compare only between sites with like neighbours, and to about 0.03 electron. A positive imbalance makes Vzz more positive, but uneven p orbitals, which aren't counted, often outweigh it.", "The gradient at Au is less sure than the known error says. Those of linear gold(I) were 11 to 38% too small, and those of square-planar gold(III) up to 1.9 mm/s off, most of all where the measured one is near zero.", "Where the asymmetry is near 1, Vzz's sign and axis say little."]}, "run_times": {"this_property": ["r²SCAN+rVV10 single point with electric field gradients (16 atoms, 120 k-points): 80 s on 4 vCPUs (Intel Xeon).", "r²SCAN+rVV10 single point (16 atoms, 120 k-points): 17 s on 16 vCPUs (Intel Xeon).", "Together these used 9.9 vCPU-minutes."]}}